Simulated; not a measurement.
{"formula": "Bi(SO4)F", "space_group": "C2/m", "property": "Seebeck coefficient against doping and temperature", "of": {"carriers": "holes"}, "method": {"name": "Boltzmann equation at a constant relaxation time, on HSE06's bands with spin–orbit coupling", "program": "The DFT code and BoltzTraP2 26.3.1", "known_error": "In our only tests with gaps over 1 eV in r²SCAN, on three oxides and TiCoSb, whose gaps reach 2.2 eV, it fell short of all 14 measured coefficients, typically by a third. Our tests had bands that were fitted to HSE06's levels at fewer k-points."}, "notes": ["Each mass is that of one parabolic band with as many holes and the same conductivity or Seebeck coefficient.", "The values without an axis are for grains of all orientations side by side. In so low a symmetry the axes are the conductivity's principal ones, which are found anew at each doping and temperature.", "While one sign of carrier conducts, the coefficient depends on how the relaxation time changes with energy, and not on its length. The second set of values has scattering in proportion to the density of states, which in doped crystals missed measurements by more, nearly always falling short, and sometimes had the wrong sign.", "The highest power factor is sought among the dopings of 10¹⁷ to 10²¹ per cm³ that give the coefficient the carriers' own sign, and leave the Fermi level within 0.5 eV of the gap.", "Doping only moves the Fermi level in the static crystal's bands, which is crude at 10²¹ per cm³. Phonon drag and polarons are left out, and whether the crystal can be so doped or so heated isn't calculated.", "The remaining notes are on the crystal's structure and ground state.", "With spin–orbit coupling a gap in r²SCAN is usually too narrow, so it needn't be nearer the real one than the gap without."], "caution": "The crystal's structure or ground state is in some doubt; see the notes after the results.", "structure": {"cell": {"a": 9.209, "b": 7.071, "c": 6.586, "beta": 106.52}, "sites": [["Bi", "4i", 0.2072, 0, 0.1424], ["S", "4i", 0.3479, 0, 0.7253], ["O", "4i", 0.2408, 0, 0.5124], ["O", "4i", 0.4957, 0, 0.2784], ["O", "8j", 0.1849, 0.3339, 0.1517], ["F", "4i", 0.0233, 0, 0.8226]], "relaxed_in": "r²SCAN", "starting_structure": "a calculated one from the Alexandria database"}, "values": {"net_doping_per_cm3": [1e+18, 1e+19, 1e+20, 1e+21], "seebeck_coefficient_microvolt_per_K": {"300 K": [649, 451, 255, 79], "600 K": [716, 518, 320, 126], "900 K": [751, 553, 354, 158]}, "seebeck_coefficient_with_scattering_by_density_of_states_microvolt_per_K": {"300 K": [614, 416, 222, 58], "600 K": [684, 486, 288, 95], "900 K": [719, 521, 322, 125]}, "seebeck_coefficient_by_axis_microvolt_per_K": {"best conducting": {"300 K": [644, 445, 250, 73], "600 K": [708, 509, 312, 117], "900 K": [742, 544, 345, 148]}, "second": {"300 K": [657, 458, 263, 86], "600 K": [724, 526, 328, 134], "900 K": [757, 558, 360, 162]}, "third": {"300 K": [643, 445, 249, 90], "600 K": [735, 537, 340, 162], "900 K": [792, 594, 396, 208]}}, "conductivity_over_relaxation_time_1e18_per_ohm_m_s": {"300 K": [0.022, 0.22, 2.1, 18], "600 K": [0.018, 0.18, 1.7, 15], "900 K": [0.014, 0.14, 1.4, 12]}, "conductivity_over_relaxation_time_by_axis_1e18_per_ohm_m_s": {"best conducting": {"300 K": [0.036, 0.36, 3.5, 29], "600 K": [0.028, 0.28, 2.8, 23], "900 K": [0.021, 0.21, 2.1, 18]}, "second": {"300 K": [0.026, 0.26, 2.6, 24], "600 K": [0.023, 0.23, 2.3, 20], "900 K": [0.019, 0.19, 1.8, 16]}, "third": {"300 K": [0.0026, 0.026, 0.25, 2.0], "600 K": [0.0022, 0.022, 0.22, 2.0], "900 K": [0.002, 0.02, 0.2, 1.9]}}, "fermi_level_below_the_valence_band_top_eV": {"300 K": [-0.14, -0.08, -0.01, 0.09], "600 K": [-0.32, -0.2, -0.08, 0.07], "900 K": [-0.53, -0.36, -0.17, 0.03]}, "conductivity_mass_in_electron_masses": {"300 K": [1.3, 1.3, 1.3, 1.6], "600 K": [1.6, 1.6, 1.6, 1.9], "900 K": [2.0, 2.0, 2.0, 2.3]}, "seebeck_mass_in_electron_masses": {"300 K": [3.3, 3.3, 3.3, 2.8], "600 K": [2.8, 2.8, 2.8, 2.4], "900 K": [2.5, 2.4, 2.4, 2.2]}, "highest_power_factor_over_relaxation_time_1e10_W_per_m_K2_s": {"300 K": 17, "600 K": 28, "900 K": 31}, "doping_at_that_power_factor_per_cm3": {"300 K": 3e+20, "600 K": 5e+20, "900 K": 7e+20}, "seebeck_coefficient_at_that_power_factor_microvolt_per_K": {"300 K": 165, "600 K": 180, "900 K": 190}, "gap_of_these_bands_eV": 4.75}, "ground_state": {"method": "r²SCAN", "program": "dft", "energy_above_hull_meV_per_atom": 12, "magnetic_order": "none"}, "notes_on_the_results": {"notes": ["HSE06's levels were calculated at every k-point. A rough fit to them, from r²SCAN's bands, served only to choose the first of those k-points.", "The bands have a gap of 4.75 eV, against a gap of 3.85 eV in r²SCAN with spin–orbit coupling.", "Within 0.3 eV of their top, the valence bands have maxima at a point near k = (0.07, 0.49, 0.37) (2 valleys). Here k is in the reciprocal axes of the conventional cell. Valleys with a barrier of under 15 meV between them count as one. Where two bands cross, the interpolation can make the crossing look like a valley.", "The sums count the calculated bands' states within 1.2 eV of the band edges, with BoltzTraP2's limit on the Fermi function's argument (fd._FD_XMAX) set to 60. For the second set, our script finds the mean squared velocity at each energy in bins of 0.005 meV, on up to eight randomly shifted k-meshes.", "BoltzTraP2 interpolated the bands from 345 k-points that symmetry leaves distinct, and misses further points near the edges by about 1 meV. As a check, the sums were repeated with those further points in the interpolation, with other random shifts. That changes the given tables of Seebeck coefficients and conductivities by 1% or less, with a coefficient's size taken as at least 86 μV/K and at most 500.", "The remaining notes are on the crystal's structure and ground state.", "Another structure of this formula, one built by analogy with a form of YSO₄F, in space group Pnma, lies 9 meV per atom below the crystal.", "Without spin–orbit coupling, a wide gap in r²SCAN of an oxide of Bi is typically within about 10% of the measured edge of absorption."]}, "run_times": {"this_property": ["r²SCAN+SOC single point with band energies, 7 runs (14 atoms, 48 k-points): from 6 s (bands at 8 k-points) to 32 s (bands at 99 k-points) on 16 vCPUs, summing to 2.2 min.", "Gaussian-process model of a hybrid's correction to the bands, 3 runs: 2 s each on 4 vCPUs, summing to 6 s.", "HSE06+SOC single point with band energies, 2 runs (14 atoms, 18 k-points, light settings): 87 s (bands at 20 k-points) and 2.0 min (bands at 16 k-points) on 16 vCPUs (Intel Xeon).", "HSE06+SOC single point with band energies, 3 runs (14 atoms, 18 k-points, light settings): from 2.0 min (bands at 10 k-points) to 14 min (bands at 183 k-points) on 16 vCPUs (Intel Xeon), summing to 30 min.", "BoltzTraP2, band interpolation and Boltzmann transport, 2 runs (14 atoms, 8 bands): 22 s (345 irreducible k-points) and 23 s (377 irreducible k-points) on 4 vCPUs (Intel Xeon).", "BoltzTraP2, band interpolation and search for valleys (14 atoms, 8 bands, 345 irreducible k-points): 4 s on 4 vCPUs (Intel Xeon).", "Together these used 9.7 vCPU-hours."]}}